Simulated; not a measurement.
{"formula": "YBi3Ti3O12", "space_group": "Pc", "property": "relaxed structure and formation energy", "method": {"name": "r²SCAN", "program": "dft", "known_error": "On oxides and halides in our tests, it missed measured formation enthalpies by 0.07 eV per atom and volumes by 1% on average. Its competing phases and elements may have used any of our builds. Put on one zero, their energies agreed within 0.13 meV per atom in nine of ten, but about one magnetic run in fifty ended in another state."}, "notes": ["The values with spin–orbit coupling rest on a further run, with no atom moved. All the others leave it out. In our tests on four compounds of Pb, formation energies lay 0.12 eV per atom below measured enthalpies on average without the coupling, and 0.03 below with it.", "The hull is built from a list of measured and predicted phases of these elements, in the same method. Most of those were relaxed by a learned potential and then loosely by DFT, which in a few left the potential's cell as it was.", "In our tests the cohesive energies of 22 transition metals missed by 0.4 eV per atom on average, and a compound carries its elements' errors in proportion.", "Without spin–orbit coupling, which lowers free atoms of Tl, Pb, Bi and Po, the cohesive energy is too high.", "A label such as Bi1 counts that element's sites, in the structure's order.", "Our list of phases has no other structure of this formula, so none was compared."], "caution": "Some of these results are doubtful; see the notes after them.", "values": {"formation_energy_eV_per_atom": -2.653, "energy_above_hull_meV_per_atom": 0, "cohesive_energy_eV_per_atom": 5.76, "band_gap_eV": 2.85, "gap_is_direct": false, "least_direct_gap_eV": 2.93, "density_g_per_cm3": 7.21, "volume_Å3_per_atom": 12.74, "magnetic_order": "none", "formation_energy_with_spin_orbit_eV_per_atom": -2.577, "band_gap_with_spin_orbit_eV": 2.86, "least_direct_gap_with_spin_orbit_eV": 2.95, "dimensions_of_bonding": 3, "is_polar": true, "nearest_neighbours_Å": {"Ti–O": 1.72, "Bi–O": 2.2, "Y–O": 2.28}, "neighbours": {"Y": "8 O at 2.28 to 2.57 Å [2 more O at 3.15 to 3.24 Å]", "Bi1": "7 O at 2.26 to 2.77 Å [2 more O at 3.23 to 3.30 Å]", "Bi2": "6 O (4 at 2.20 to 2.35 and 2 at 2.71 to 2.82 Å) [2 more O at 3.10 to 3.15 Å]", "Bi3": "7 O (6 at 2.21 to 2.54 and 1 at 2.93 Å) [2 more O at 3.32 to 3.33 Å]", "Ti1 and Ti3": "6 O at 1.82 to 2.19 Å [TiO₆ octahedron, uneven bonds, angles 79 to 103°]", "Ti2": "6 O (1 at 1.72, 4 at 1.94 to 2.03 and 1 at 2.76 Å) [TiO₅ square pyramid]", "O1, O2 and O12": "2 Ti (1 at 1.87 to 1.94 and 1 at 2.16 to 2.19 Å) and 2 Y at 2.28 to 2.46 Å", "O3": "2 Ti at 1.84 and 2.07 Å (141° apart), 1 Bi at 2.52 Å and 1 Y at 2.57 Å", "O4": "2 Ti at 1.96 and 2.76 Å and 2 Bi at 2.26 and 2.34 Å", "O5": "2 Ti at 1.95 and 2.00 Å (143° apart) and 2 Bi at 2.37 and 2.60 Å", "O6": "2 Ti at 1.94 and 2.03 Å (152° apart) and 2 Bi at 2.26 and 2.77 Å", "O7": "1 Ti at 1.72 Å and 2 Bi at 2.71 and 2.82 Å", "O8 and O9": "4 Bi at 2.20 to 2.54 Å", "O10": "1 Ti at 1.82 Å and 2 Bi at 2.41 and 2.42 Å", "O11": "2 Ti at 1.85 and 2.01 Å (149° apart), 1 Y at 2.43 Å and 1 Bi at 2.93 Å"}, "shortest_distances_of_other_pairs_Å": {"Y–Ti": 3.21, "Bi–Ti": 3.26, "Bi–Bi": 3.65, "Y–Y": 3.69, "Ti–Ti": 3.69}, "lowest_mixture_of_other_formulas": [{"formula": "YBi7Ti6O24", "space_group": "P1", "share_of_atoms": 0.792, "formation_energy_eV_per_atom": -2.47, "structure_is_by_analogy": true}, {"formula": "Y2Ti2O7", "space_group": "P2_1", "share_of_atoms": 0.175, "formation_energy_eV_per_atom": -3.655, "structure_is_by_analogy": true}, {"formula": "Bi12TiO20", "space_group": "I23", "share_of_atoms": 0.033, "formation_energy_eV_per_atom": -1.485, "structure_is_from": "the Materials Project"}], "energy_above_that_mixture_meV_per_atom": -9}, "structure": {"cell": {"a": 16.981, "b": 5.341, "c": 5.407, "beta": 99.17}, "sites": [["Y", "2a", 0, 0.2353, 0.0138], ["Bi", "2a", 0.2657, 0.2334, 0.117], ["Bi", "2a", 0.5658, 0.2633, 0.2817], ["Bi", "2a", 0.7203, 0.2289, 0.8377], ["Ti", "2a", 0.1179, 0.2643, 0.6061], ["Ti", "2a", 0.3925, 0.2575, 0.7247], ["Ti", "2a", 0.8801, 0.2599, 0.4921], ["O", "2a", 0.0066, 0.3473, 0.6061], ["O", "2a", 0.0906, 0.0471, 0.3352], ["O", "2a", 0.1334, 0.4345, 0.9546], ["O", "2a", 0.231, 0.1793, 0.6987], ["O", "2a", 0.3555, 0.4947, 0.4575], ["O", "2a", 0.3662, 0.0168, -0.0103], ["O", "2a", 0.4947, 0.2818, 0.7749], ["O", "2a", 0.6378, 0.006, 0.0783], ["O", "2a", 0.6373, 0.493, 0.5761], ["O", "2a", 0.7748, 0.179, 0.4533], ["O", "2a", 0.8783, 0.4413, 0.817], ["O", "2a", 0.9173, 0.0414, 0.2515]], "relaxed_in": "r²SCAN", "before_relaxation": {"source": "a guess, made by putting other elements into another crystal's structure, and relaxing or resizing it with learned potentials", "space_group": "Pc", "cell": {"a": 16.797, "b": 5.335, "c": 5.384, "beta": 99.2}, "sites": [["Y", "2a", 0, 0.2359, 0], ["Bi", "2a", 0.2645, 0.2387, 0.1225], ["Bi", "2a", 0.5616, 0.2621, 0.283], ["Bi", "2a", 0.7172, 0.2327, 0.846], ["Ti", "2a", 0.119, 0.2613, 0.5937], ["Ti", "2a", 0.3949, 0.2559, 0.7341], ["Ti", "2a", 0.8791, 0.2591, 0.489], ["O", "2a", 0.0088, 0.351, 0.5962], ["O", "2a", 0.0897, 0.0517, 0.3119], ["O", "2a", 0.1368, 0.4363, 0.9431], ["O", "2a", 0.234, 0.1711, 0.6985], ["O", "2a", 0.356, 0.4787, 0.4581], ["O", "2a", 0.3729, 0.0369, 0.021], ["O", "2a", 0.4982, 0.2879, 0.7751], ["O", "2a", 0.6345, 0.0059, 0.0833], ["O", "2a", 0.636, 0.4924, 0.5732], ["O", "2a", 0.7735, 0.186, 0.441], ["O", "2a", 0.8787, 0.4352, 0.8188], ["O", "2a", 0.917, 0.0435, 0.2422]]}}, "notes_on_the_results": {"notes": ["DFT reaches this structure both by itself and after a learned potential has taken the relaxation's first steps. No distortion of lower symmetry was looked for, except any that an order of spins or orbitals brings, so the crystal may be unstable against one.", "Through its 8 O, Y shares faces with 2 Ti, edges with 2 Y and 4 Ti, and corners with 2 Y, 2 Bi and 2 Ti. Through its 7 O, Bi1 shares faces with 2 Ti, edges with 2 Bi and 3 Ti, and corners with 1 Y, 2 Bi and 2 Ti. Through its 6 O, Bi2 shares edges with 6 Bi, and corners with 2 Bi (Bi–O–Bi 116°) and 2 Ti. Through its 7 O, Bi3 shares edges with 6 Bi and 1 Ti, and corners with 1 Y, 2 Bi and 2 Ti. Through its 6 O, Ti1 shares a face with 1 Y, edges with 2 Y and 1 Bi, and corners with 1 Y, 2 Bi and 6 Ti (Ti–O–Ti 141 to 155°). Through its 6 O, Ti2 shares faces with 2 Bi, edges with 2 Bi, and corners with 2 Bi and 5 Ti (Ti–O–Ti 143 to 155°). Through its 6 O, Ti3 shares a face with 1 Y, edges with 2 Y and 1 Bi, and corners with 1 Y, 2 Bi and 5 Ti (Ti–O–Ti 143 to 150°).", "The strongest bonds, judged by their lengths, form layers, but the longer bonds between those add up to enough for the network to count as three-dimensional. They wouldn't if all were about 0.1 Å longer, so calling it three-dimensional says little about how firmly the layers hold.", "The formation energy is relative to hcp Y (ferromagnetic in r²SCAN, unlike the real metal; the moments lower that metal by about 40 meV per Y atom), rhombohedral Bi, ω-Ti (lower in r²SCAN than its usual form) and O₂ molecules.", "The Y₂Ti₂O₇ in the mixture lies 9 meV per atom below a measured form, which is in space group Fd-3m (COD 4030878).", "The relaxed crystal is itself among the listed phases, one built by analogy with a form of LaBi₃Ti₃O₁₂.", "No moments survive from a start with parallel spins.", "The band gap is indirect, from a point near k = (0.22, 0.5, −0.43) to the zone-boundary point k = (0.5, 0, 0). The least direct gap lies at the zone-boundary point k = (0.5, 0, 0). Here k is in the reciprocal axes of the conventional cell.", "Without spin–orbit coupling, a wide gap in r²SCAN of an oxide of Bi is typically within about 10% of the measured edge of absorption."]}, "run_times": {"relaxation_and_ground_state": ["The learned potential PET-MAD, first guess at the structure, which DFT may not use (38 atoms): 14 s on 4 vCPUs (Intel Xeon).", "r²SCAN single point, 2 runs (38 atoms, 24 k-points, spin-polarised): 21 to 27 s each on 16 vCPUs (AMD EPYC).", "r²SCAN single point (38 atoms, 12 k-points): 23 s on 4 vCPUs (AMD EPYC).", "r²SCAN relaxation, 3 runs (38 atoms): from 23 s (12 k-points, 9 steps) to 66 s (24 k-points, 13 steps) on 16 vCPUs (AMD EPYC), summing to 2.2 min.", "r²SCAN single point with band energies, 3 runs (38 atoms, 24 k-points): from 20 s (bands at 11 k-points) to 26 s (bands at 51 k-points) on 16 vCPUs (AMD EPYC), summing to 67 s.", "r²SCAN+SOC single point with band energies (38 atoms, 12 k-points, bands at 14 k-points): 33 s on 16 vCPUs (AMD EPYC).", "Together these used 77 vCPU-minutes."]}}